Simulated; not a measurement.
{"formula": "Sr2Ti6O13", "space_group": "C2/m", "property": "refractive index and optical absorption", "method": {"name": "r²SCAN+U by independent particles, moved to HSE06's gap, without excitons, local fields, phonons or spin–orbit coupling", "program": "dft", "known_error": "We have no test on magnets, and in our tests on 54 other crystals with direct gaps over 1.2 eV, it missed the refractive index measured below the gap by 3% on average."}, "notes": ["In a magnet one shift for all transitions is crude, and those within an ion's own shell, which colour many such crystals, are missing.", "HSE06 can hold up moments and open a false gap in a compound that is really a metal, as many with one d electron or a mixed valence are.", "The onsets share the error of HSE06's gap. In our tests on seven magnetic oxides of Ti or V, HSE06's gap was 0.9 to 2.2 eV wider than the measured one.", "The remaining notes are on the crystal's structure and ground state.", "r²SCAN+U can choose the wrong magnetic order, or give one to a crystal that really has none.", "A U can give moments to a compound with one d electron that really has none, as it does the metal SrVO₃, and VO₂, whose ions really pair."], "caution": "Some of these results are doubtful; see the notes after them.", "structure": {"cell": {"a": 14.824, "b": 3.894, "c": 9.111, "beta": 98.34}, "sites": [["Sr", "4i", 0.4514, 0, 0.2213], ["Ti", "4i", 0.1209, 0, 0.0982], ["Ti", "4i", 0.1644, 0, 0.4435], ["Ti", "4i", 0.2446, 0, 0.7745], ["O", "2a", 0, 0, 0], ["O", "4i", 0.0647, 0, 0.2996], ["O", "4i", 0.1249, 0, 0.6205], ["O", "4i", 0.1656, 0, 0.9153], ["O", "4i", 0.2362, 0, 0.2494], ["O", "4i", 0.3006, 0, 0.5692], ["O", "4i", 0.376, 0, 0.8862]], "relaxed_in": "r²SCAN+U (U = 1.4 eV on Ti)", "starting_structure": "a measured one from the Crystallography Open Database"}, "values": {"refractive_index_at_long_wavelengths": 2.49, "electronic_permittivity": 6.23, "refractive_index_at_589_nm": 2.0, "refractive_index_at_589_nm_by_polarisation": {"at 33° from a": 1.41, "at 24° from c": 2.24, "along b": 2.34}, "birefringence_at_long_wavelengths": 0.451, "birefringence_at_589_nm": 0.928, "abbe_number": null, "onset_of_direct_absorption_at_1_per_μm_eV": 1.46, "onset_above_band_gap_eV": 0.07, "onset_of_direct_absorption_at_10_per_μm_eV": 1.49, "direct_absorption_at_589_nm_per_μm": 11, "efficiency_of_an_ideal_solar_cell_0.5_μm_thick_by_direct_absorption_percent": 30.2}, "ground_state": {"method": "r²SCAN+U", "program": "dft", "energy_above_hull_meV_per_atom": 14, "magnetic_order": "antiferromagnetic"}, "notes_on_the_results": {"notes": ["Every transition is moved up by 0.59 eV, which makes the least direct gap 1.46 eV, as in HSE06. The band gap in HSE06 is 1.39 eV, and without phonons nothing is absorbed between the two.", "The transition across r²SCAN+U's least direct gap is forbidden or nearly so: its Kane energy 2|p|²/m is under 0.01 eV. No transition at that point up to 3.0 eV higher has a mean Kane energy of 1 eV. But absorption is strong just above that gap, so the transition across the least direct gap doesn't describe the edge.", "The polarisations' onsets lie close together: their spread, from where one reaches 1 per μm to where all do, is 0.04 eV.", "Up to 8 eV, the mean ε₂, smoothed, has peaks of 11 at 1.6 eV, 0.44 at 4.1 eV and 5.9 at 5.6 eV.", "Light of 589 nm lies above the direct gap, so the index there is the real part of a complex one, which we haven't tested and which can change fast with the wavelength. The mean index rises by 0.1677 from 656 to 486 nm, for an Abbe number of 6.0, which doesn't count, since the crystal absorbs at or near those wavelengths.", "The mean indices, the absorption, its onsets and the efficiency are from n and k averaged over the three principal polarisations, whose permittivities are the eigenvalues of the complex tensor. The electronic permittivity is the mean of those eigenvalues in the static limit, and so needn't be the mean index squared. At 589 nm the three polarisations have indices of 1.42, 2.24 and 2.34, and coefficients 4πk/λ of 20, 1.2 and 12 per μm. Where the polarisations differ much, a real film or powder can be far from their mean, depending on its grains' size and orientation.", "Sunlight (AM1.5G) offers 33.2 mA/cm² above the band gap of 1.39 eV, of which a film 500 nm thick on a mirror, with no reflection at its front, absorbs 30.0. With only the radiative loss of a perfect absorber with that gap, a film's efficiency would be 30.2%."]}, "run_times": {"this_property": ["HSE06 single point with band energies (42 atoms, 18 k-points, bands at 5 k-points, spin-polarised): 17 min on 32 vCPUs (AMD EPYC).", "r²SCAN+U single point with independent-particle optics, 2 runs (42 atoms, 80 k-points, spin-polarised): 79 s (1 k-point for the optics, 133 empty bands) and 58 min (196 empty bands) on 16 vCPUs (AMD EPYC).", "Together these used 25 vCPU-hours."]}}